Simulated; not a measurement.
{"formula": "Ti3Ni2Pd", "space_group": "P4/mmm", "property": "relaxed structure and formation energy", "method": {"name": "r²SCAN", "program": "dft", "known_error": "On magnetic metals in our tests, it missed measured formation enthalpies by 0.08 eV per atom and volumes by 2% on average. Its competing phases and elements may have used any of our builds. Put on one zero, their energies agreed within 0.13 meV per atom in nine of ten, but about one magnetic run in fifty ended in another state."}, "notes": ["A learned potential took the relaxation's first steps, and DFT finished it. No distortion of lower symmetry was looked for, except any that an order of spins or orbitals brings, so the crystal may be unstable against one.", "The hull is built from a list of measured and predicted phases of these elements, in the same method. Most of those were relaxed by a learned potential and then loosely by DFT, which in a few left the potential's cell as it was.", "In our tests the cohesive energies of 22 transition metals missed by 0.4 eV per atom on average, and a compound carries its elements' errors in proportion.", "The states at the Fermi level are averaged over about 0.1 eV.", "A label such as Ti1 counts that element's sites, in the structure's order.", "The formation energy is relative to ω-Ti (lower in r²SCAN than its usual form), ferromagnetic fcc Ni and fcc Pd (ferromagnetic in r²SCAN, unlike the real metal; the moments lower that metal by about 10 meV per Pd atom).", "Our list of phases has no other structure of this formula, so none was compared.", "r²SCAN can give a metal moments that are too large, or that the real one lacks, and can choose the wrong order."], "caution": "Some of these results are doubtful; see the notes after them.", "values": {"formation_energy_eV_per_atom": -0.403, "energy_above_hull_meV_per_atom": 51, "cohesive_energy_eV_per_atom": 4.98, "band_gap_eV": 0.0, "states_at_fermi_level_per_eV_per_atom": 0.79, "unenhanced_sommerfeld_coefficient_mJ_per_K2_per_mol_of_atoms": 1.86, "density_g_per_cm3": 7.17, "volume_Å3_per_atom": 14.19, "magnetic_order": "antiferromagnetic", "kind_of_order_is_decided_in_this_method": false, "net_moment_μB_per_formula_unit": 0.0, "dimensions_of_bonding": 3, "is_polar": false, "nearest_neighbours_Å": {"Ti–Ni": 2.51, "Ti–Pd": 2.78}, "neighbours": {"Ti1": "8 Ni at 2.51 Å and 6 Ti (4 at 2.91 and 2 at 3.15 Å)", "Ti2": "4 Ni at 2.68 Å, 4 Pd at 2.78 Å and 5 Ti (4 at 2.91 and 1 at 3.15 Å)", "Ni": "8 Ti (4 at 2.51 and 4 at 2.68 Å) and 5 Ni (1 at 2.85 and 4 at 2.91 Å)", "Pd": "8 Ti at 2.78 Å and 4 Pd at 2.91 Å [cuboctahedron]"}, "shortest_distances_of_other_pairs_Å": {"Ni–Pd": 3.59}, "lowest_mixture_of_other_formulas": [{"formula": "Ti2Ni2Pd", "space_group": "P4/mbm", "share_of_atoms": 0.417, "formation_energy_eV_per_atom": -0.498, "structure_is_from": "Alexandria"}, {"formula": "TiNi", "space_group": "Cmcm", "share_of_atoms": 0.333, "formation_energy_eV_per_atom": -0.4, "structure_is_from": "the Materials Project"}, {"formula": "Ti2Pd", "space_group": "I4/mmm", "share_of_atoms": 0.25, "formation_energy_eV_per_atom": -0.453, "structure_is_from": "the Materials Project"}], "energy_above_that_mixture_meV_per_atom": 51}, "structure": {"cell": {"a": 2.912, "c": 10.035}, "sites": [["Ti", "1a", 0, 0, 0], ["Ti", "2g", 0, 0, 0.3137], ["Ni", "2h", 0.5, 0.5, 0.1422], ["Pd", "1d", 0.5, 0.5, 0.5]], "relaxed_in": "r²SCAN", "before_relaxation": {"source": "a calculated one from the Alexandria database", "space_group": "P4/mmm", "cell": {"a": 2.838, "c": 10.607}, "sites": [["Ti", "1a", 0, 0, 0], ["Ti", "2g", 0, 0, 0.3162], ["Ni", "2h", 0.5, 0.5, 0.1568], ["Pd", "1d", 0.5, 0.5, 0.5]]}}, "notes_on_the_results": {"notes": ["The magnetic order is undecided, since the lowest states are too close to rank with confidence."]}, "run_times": {"relaxation_and_ground_state": ["The learned potential PET-OMat, first guess at the structure, which DFT may not use (6 atoms): 10 s on 4 vCPUs (AMD EPYC).", "r²SCAN single point, 20 runs: from 8 s (6 atoms, 392 k-points, light settings) to 86 s (12 atoms, 216 k-points, spin-polarised, light settings) on 4 vCPUs (AMD EPYC), summing to 9.3 min.", "r²SCAN single point, 6 runs (spin-polarised): from 14 s (12 atoms, 216 k-points, light settings) to 24 s (24 atoms, 108 k-points, light settings) on 16 vCPUs (AMD EPYC), summing to 1.8 min.", "r²SCAN relaxation, 2 runs (spin-polarised): 14 s (6 atoms, 486 k-points, 8 steps) and 39 s (12 atoms, 576 k-points, 4 steps) on 16 vCPUs (AMD EPYC).", "r²SCAN single point, 8 runs (12 atoms, spin-polarised, light settings): from 68 s to 97 s (both of those: 200 k-points) on 4 vCPUs (AMD EPYC), summing to 11 min.", "r²SCAN single point with band energies (12 atoms, 576 k-points, bands at 155 k-points, spin-polarised): 35 s on 16 vCPUs (AMD EPYC).", "Together these used 2.2 vCPU-hours."]}}